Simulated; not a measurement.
{"title": "The binding of Mo–F pairs in Ru", "host": {"structure": "hexagonal close-packed", "space_group": "P6_3/mmc (194)", "sites_in_the_supercell": 96, "its_shortest_side_Å": 10.8}, "method": "Plane-wave PAW DFT in VASP 6.6.1, at 0 K and with no zero-point energy, in one periodic supercell of the ideal crystal. The learned potential PET-MAD proposed starts, and r²SCAN relaxed them. PBEsol and RPBE are single points on those structures, scaled to each one's own volume, and might themselves prefer others. All three share r²SCAN's corrections for a denser k-mesh and for elastic images. Relaxations were at a fixed lattice, at 420 eV on a 3×3×2 shifted mesh. The pairs' began shaken, and any symmetry that they nearly ended with was then made exact. The guests' values are from final single points at 500 eV, on a 4×4×4 shifted mesh, with Gaussian smearing of 0.2 eV extrapolated to none. The denser mesh is 6×6×6 shifted, with r²SCAN's density held, so VASP warns of its stress and forces, which aren't used. The ratios of the host's axes are r²SCAN's in our DFT code, another code. The potential relaxed 25 placings of the pair, and r²SCAN 6 of those: the nearest few, and the potential's lowest. So a lower form, or a bound one further apart, can have been missed. Of the forms that the potential's lowest led to, 1 lay over 0.12 eV above r²SCAN's lowest at the relaxations' settings, and went no further. Sites are compared without the correction for images, with a replaced atom going to the bulk. Alone, Mo was first relaxed without spin, and then given a starting moment in the final point. No lone moment over 0.15 μB lasted, and the pairs ran without spin. A run with spin began with a few cycles of PBEsol+U, which aren't meant to converge, so that its moments started full. No value has a U.", "definitions": "A binding energy is the total energy of the two lone guests' cells, less that of the pair's cell and the perfect one, so it's positive where they attract. It's corrected for each cell's elastic energy with its periodic images, by point dipoles in an anisotropic continuum, from r²SCAN's stresses and stiffness in all three methods. Each guest is on the site that r²SCAN found lowest for it alone, of those listed as tried, and may shift in a pair. Only the lowest place of each sort is given, and another, such as a second kind of void, can lie within 0.03 eV. The host lacks only the atoms that the guests replace. No further vacancy, antisite or third guest takes part, and nothing precipitates, though any of those may lie far lower. Spins are collinear, with no spin–orbit coupling. A relaxation volume is that by which the free crystal would swell, and a moment is that in the atom's own sphere. A guest's neighbours are the host's atoms up to 0.35 Å beyond its nearest. A lone guest's offset of under 0.1 Å from its site may only be left from a shaken start.", "lab_check": "Pairs of two substitutional guests narrowly missed one of our marks against measurements. For five first-neighbour pairs of In in Cu and Ag, measured by perturbed angular correlation (tabulated by Baumvol et al., Phys. Rev. B 22, 5115), r²SCAN's mean error is 0.032 eV, or 29% of their mean binding, where the mark was 30%. But its mean error in their differences is 78% of the mean difference, where the mark was 70%. The sign is right in those five, and in five of six others of In in Ag (measured by Sternik and Królas). The sixth, In–Mn, attracts in the lab, while r²SCAN finds next to no binding. No other host, and no non-metal guest, was checked.", "known_errors": "The cell's size is probably the largest error. Going from 108 to 256 atoms moved r²SCAN's binding energy of the closest pair by 0.004 eV (2%) for Al–Al in Cu and 0.005 (10%) for Cu–Cu in Al, but by 0.08 (48%) for Ti–O in Al, whose greatest fell by 0.06 (60%). So one of under about 0.1 eV may be the cell's, even where the methods agree. Relaxing at the coarser settings can leave 0.02 eV, which is 20% of a weak binding of 0.1 eV. In five cases, denser meshes moved r²SCAN's by up to 0.024 eV (at most 14% of a case's largest), and the other two methods', with the shared correction, by up to 0.04 (at most 42%). In two, a higher cutoff with harder datasets moved them by up to 0.008 eV (5%). Those tests moved a lone guest's relaxation volume by up to 1.3 Å³ (20%). A harder search with the same potential, from another seed, found no lower pair in 6 of 6 cases. All these tests were in Al or Cu, but for one of the self-consistent mesh in Mo. Halving the smearing moves a binding energy by 0.005 eV on average (5% of a weak one), and by up to 0.025. No second code has repeated these values.", "host's_volume_per_atom_Å³": {"r²SCAN": 13.56, "PBEsol": 13.33, "RPBE": 13.97}, "lone_guests_in_r²SCAN": {"Mo": {"site": "in place of Ru", "neighbours_Å": "6 Ru at 2.65, 6 Ru at 2.72", "off_its_site_Å": 0.0, "Bader_charge": 0.83, "moment_μB": 0.0, "relaxation_volume_Å³": 2.0, "principal_elastic_dipoles_eV": [3.9, 3.9, 4.8]}, "F": {"site": "off-centre in a vacancy of Ru", "other_sites_tried_eV_above_it": {"between the sites": 1.45}, "neighbours_Å": "3 Ru at 2.15", "off_its_site_Å": 0.73, "Bader_charge": -0.68, "relaxation_volume_Å³": 0.2, "principal_elastic_dipoles_eV": [-1.3, 1.2, 1.2]}}, "pairs": [{"distance_Å": 2.08, "binding_energy_eV": {"r²SCAN": 0.458, "PBEsol": 0.447, "RPBE": 0.41}, "of_which_the_corrections_eV": {"for_images": 0.001, "to_the_densest_mesh": -0.005}, "r²SCAN": {"their_sites'_distance_Å": 2.65, "shared_neighbours": 2, "change_in_relaxation_volume_Å³": 0.1, "host's_largest_move_Å": 0.07, "Mo": {"neighbours_Å": "2 Ru at 2.61, 2 Ru at 2.65, 2 Ru at 2.68, 1 Ru at 2.70, 2 Ru at 2.73, 2 Ru at 2.84", "off_its_site_Å": 0.08, "Bader_charge": 0.94}, "F": {"neighbours_Å": "2 Ru at 2.15", "off_its_site_Å": 0.8, "Bader_charge": -0.69}}}, {"distance_Å": 3.2, "binding_energy_eV": {"r²SCAN": 0.011, "PBEsol": 0.013, "RPBE": -0.008}, "of_which_the_corrections_eV": {"for_images": 0.001, "to_the_densest_mesh": -0.01}, "r²SCAN": {"their_sites'_distance_Å": 2.65, "shared_neighbours": 0, "change_in_relaxation_volume_Å³": -0.1, "host's_largest_move_Å": 0.07, "Mo": {"neighbours_Å": "2 Ru at 2.65, 2 Ru at 2.67, 1 Ru at 2.68, 2 Ru at 2.69, 2 Ru at 2.72, 2 Ru at 2.77", "off_its_site_Å": 0.07, "Bader_charge": 0.81}, "F": {"neighbours_Å": "2 Ru at 2.15, 1 Ru at 2.17", "off_its_site_Å": 0.73, "Bader_charge": -0.68}}}, {"distance_Å": 3.43, "binding_energy_eV": {"r²SCAN": -0.04, "PBEsol": -0.028, "RPBE": -0.036}, "of_which_the_corrections_eV": {"for_images": 0.001, "to_the_densest_mesh": -0.014}, "r²SCAN": {"their_sites'_distance_Å": 3.79, "shared_neighbours": 2, "change_in_relaxation_volume_Å³": -0.1, "host's_largest_move_Å": 0.05, "Mo": {"neighbours_Å": "2 Ru at 2.65, 4 Ru at 2.66, 4 Ru at 2.72, 2 Ru at 2.73", "off_its_site_Å": 0.01, "Bader_charge": 0.8}, "F": {"neighbours_Å": "2 Ru at 2.15, 1 Ru at 2.16", "off_its_site_Å": 0.72, "Bader_charge": -0.68}}}, {"distance_Å": 3.54, "binding_energy_eV": {"r²SCAN": -0.11, "PBEsol": -0.098, "RPBE": -0.103}, "of_which_the_corrections_eV": {"for_images": 0.0, "to_the_densest_mesh": -0.013}, "r²SCAN": {"their_sites'_distance_Å": 4.27, "shared_neighbours": 3, "change_in_relaxation_volume_Å³": 0.0, "host's_largest_move_Å": 0.06, "Mo": {"neighbours_Å": "3 Ru at 2.65, 3 Ru at 2.69, 6 Ru at 2.72", "off_its_site_Å": 0.01, "Bader_charge": 0.81}, "F": {"neighbours_Å": "3 Ru at 2.14", "off_its_site_Å": 0.75, "Bader_charge": -0.67}}}], "greatest_binding_energy_of_these_eV": {"r²SCAN": 0.458, "PBEsol": 0.447, "RPBE": 0.41}, "the_methods'_agreement": {"the_closest_form": "attracts in r²SCAN, PBEsol and RPBE", "each_method's_lowest_form": "attracts in r²SCAN, PBEsol and RPBE", "methods_that_prefer_another_form_than_r²SCAN's_by_over_0.02_eV": "none"}, "pairing_constant": {"about": "The number of pairs over the product of the lone guests' numbers, all three counted per host atom, in a dilute solution at equilibrium. It's summed over the listed forms that bind, each by its number of orientations, and has no vibrational or magnetic entropy, so it's good only to an order of magnitude at best. It's less sure where a lone guest rattles on its site, as F does in Cu, whose 24 orientations could as well count as one. The guests may not move fast enough to reach it.", "log10_at_100_°C": {"r²SCAN": 6.7, "PBEsol": 6.5, "RPBE": 6.0}, "log10_at_400_°C": {"r²SCAN": 3.9, "PBEsol": 3.8, "RPBE": 3.5}}, "atoms_near_r²SCAN's_lowest_pair_Å": "Mo 0.00 0.00 0.00; F 1.38 -0.79 1.35; Ru 1.43 -2.46 -0.01; Ru 2.84 -0.01 -0.01; Ru 0.07 1.53 -2.12; Ru -1.29 -0.83 -2.12; Ru -1.29 2.31 0.00; Ru -2.65 -0.03 0.00; Ru 0.04 1.57 2.16; Ru -1.34 -0.83 2.16; Ru 1.43 -0.83 -2.14; Ru 1.44 2.32 0.02; Ru -1.28 -2.41 0.02; Ru 2.80 1.56 2.16; Ru 0.05 -3.21 2.16; Ru 2.80 -3.20 2.16; Ru 4.17 -0.82 2.16; Ru 0.08 -0.05 4.27; Ru 1.42 -2.36 4.27; Ru 2.76 -0.05 4.27", "doubts": ["Some of these results are doubtful; see the notes after them."], "notes_on_the_results": {"doubts": ["Alone, F is in effect an interstitial bound to a vacancy, so part of a binding may be to the vacancy.", "r²SCAN's binding energy is still -0.11 eV in the farthest form, so further shells, and the guests' periodic images, may matter too."]}, "run_times": ["a reference's energy against its size, by r²SCAN in VASP (2 atoms): 155 s on 32 vCPUs (AMD EPYC).", "a reference's energy against its size, by PBEsol in VASP (2 atoms): 89 s on 32 vCPUs (AMD EPYC).", "a reference's energy against its size, by RPBE in VASP (2 atoms): 108 s on 32 vCPUs (AMD EPYC).", "a relaxation by r²SCAN at the quick settings, in VASP, 14 runs (96 to 97 atoms): 1,445 to 33,849 s each on 32 vCPUs (AMD EPYC, Intel Xeon).", "the strained host, for its stiffness, by r²SCAN in VASP, 6 runs (2 atoms): 556 to 1,048 s each on 32 vCPUs (AMD EPYC).", "tests of the perfect cell for a distortion and a moment, by r²SCAN in VASP (96 atoms): 9,716 s on 32 vCPUs (AMD EPYC).", "a single point by r²SCAN at the final settings, and on a denser mesh with its density held, in VASP, 8 runs (96 to 97 atoms): 3,997 to 17,628 s each on 32 vCPUs (AMD EPYC, Intel Xeon).", "a search with the learned potential PET-MAD, 6 runs: 32 to 156 s each on 8 vCPUs (AMD EPYC, Intel Xeon).", "a single point by PBEsol at the final settings, in VASP, 7 runs (96 atoms): 826 to 2,430 s each on 32 vCPUs (AMD EPYC, Intel Xeon).", "a single point by RPBE at the final settings, in VASP, 7 runs (96 atoms): 623 to 3,132 s each on 32 vCPUs (AMD EPYC, Intel Xeon)."]}